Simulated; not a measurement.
{"formula": "AgScSnSe4", "space_group": "Imma", "property": "phonon spectrum", "method": {"name": "harmonic phonons by finite displacements in r²SCAN+rVV10", "program": "The DFT code for the forces and phonopy 4.13 for the dynamical matrices, with our own scripts for the force constants, their interpolation and the sums", "known_error": "In our tests on crystals that r²SCAN makes metals without moments, the entropy at 298 K was typically 2% from the measured one and at worst 13% too low (13 crystals), the highest optical frequency at Γ, without any longitudinal shift, typically 4% and at worst 14% (14), and the zone's boundary wasn't tested. Those tests had phonopy's usual interpolation, and not this one, which hasn't been tested against measurement. It's least sure for the softest sound waves, which it can make too stiff or too soft, and so for the displacements, above all in layers, chains or molecules."}, "notes": ["The force constants are from frozen waves at 5 distinct wavevectors, on a superlattice that is at least 15 Å across. The softest waves were calculated again with more k-points.", "The electrons are smeared by 0.15 eV, which weakens any anomaly that comes from the Fermi surface.", "The sums over the modes are given whether or not the crystal survives to each temperature, and leave out anharmonicity, thermal expansion and the electrons' part.", "The k-points can move a metal's low modes far: in our tests a denser mesh raised one by half in one metal, and made a large imaginary one real in another.", "An instability that the Fermi surface causes between the calculated wavevectors could be missed, as could a weak one to a uniform strain.", "The Debye temperature is that of a Debye spectrum with the same mean frequency, and can lie far from the usual one, which rests on the sound waves.", "Wavevectors q are in the reciprocal axes of the conventional cell.", "The values leave out spin–orbit coupling.", "The remaining notes are on the crystal's structure and ground state.", "r²SCAN+rVV10 puts Cu's and Ag's filled d levels too high, so such a compound's gap is typically 0.6 to 1.1 eV too narrow, and can close."], "caution": "Some of these results are doubtful; see the notes after them.", "structure": {"cell": {"a": 7.874, "b": 8.018, "c": 11.218}, "sites": [["Ag", "4e", 0, 0.25, 0.636], ["Sc", "4c", 0.25, 0.25, 0.25], ["Sn", "4a", 0, 0, 0], ["Se", "8h", 0, 0.0199, 0.2406], ["Se", "8i", 0.2362, 0.25, 0.0061]], "relaxed_in": "r²SCAN+rVV10", "starting_structure": "a calculated one from the Alexandria database"}, "values": {"has_imaginary_modes": false, "highest_frequency_cm-1": 280, "optical_frequencies_at_gamma_cm-1": [43, 48, 50, 50, 52, 58, 64, 73, 79, 80, 82, 104, 112, 117, 127, 128, 141, 147, 148, 152, 152, 153, 154, 154, 166, 169, 171, 178, 186, 188, 190, 198, 205, 205, 215, 244, 246, 268, 274], "frequencies_at_zone_boundary_cm-1": {"q = (0, 1/2, 1/2)": [24, 25, 40, 44, 46, 56, 56, 68, 74, 74, 85, 85, 99, 101, 111, 120, 122, 124, 125, 129, 136, 147, 148, 154, 157, 158, 159, 165, 166, 178, 180, 190, 194, 196, 202, 205, 205, 218, 229, 230, 261, 280], "q = (0, 0, 1)": [25, 38, 42, 45, 62, 62, 65, 66, 66, 83, 85, 95, 100, 100, 103, 110, 116, 127, 128, 137, 144, 145, 148, 150, 158, 159, 161, 165, 169, 169, 187, 193, 200, 204, 204, 204, 205, 217, 223, 226, 251, 270], "q = (1/2, 0, 1/2)": [30, 31, 42, 45, 48, 54, 58, 63, 66, 67, 71, 97, 98, 106, 115, 118, 120, 124, 126, 127, 144, 145, 147, 149, 153, 155, 159, 169, 172, 178, 180, 182, 184, 200, 204, 209, 215, 228, 238, 242, 262, 266], "q = (1/2, 1/2, 0)": [38, 38, 42, 42, 60, 60, 70, 70, 71, 71, 88, 88, 103, 103, 109, 109, 115, 115, 129, 129, 144, 144, 151, 151, 158, 158, 163, 163, 174, 174, 178, 178, 193, 193, 206, 206, 226, 226, 242, 242, 251, 251]}, "dispersion_cm-1": {"(ζ, 0, 0)": {"ζ = 0": [0, 0, 0, 43, 48, 50, 50, 52, 58, 64, 73, 79, 80, 82, 104, 112, 117, 127, 128, 141, 147, 148, 152, 152, 153, 154, 154, 166, 169, 171, 178, 186, 188, 190, 198, 205, 205, 215, 244, 246, 268, 274], "ζ = 1/2*": [28, 35, 46, 47, 56, 56, 58, 60, 61, 64, 81, 87, 96, 107, 114, 114, 116, 125, 126, 134, 136, 146, 148, 149, 156, 156, 158, 168, 174, 175, 182, 183, 187, 194, 202, 206, 227, 233, 238, 239, 258, 260], "ζ = 1": [25, 38, 42, 45, 62, 62, 65, 66, 66, 83, 85, 95, 100, 100, 103, 110, 116, 127, 128, 137, 144, 145, 148, 150, 158, 159, 161, 165, 169, 169, 187, 193, 200, 204, 204, 204, 205, 217, 223, 226, 251, 270]}, "(0, ζ, 0)": {"ζ = 0": [0, 0, 0, 43, 48, 50, 50, 52, 58, 64, 73, 79, 80, 82, 104, 112, 117, 127, 128, 141, 147, 148, 152, 152, 153, 154, 154, 166, 169, 171, 178, 186, 188, 190, 198, 205, 205, 215, 244, 246, 268, 274], "ζ = 1/2*": [22, 38, 42, 48, 49, 58, 59, 66, 71, 77, 83, 85, 91, 94, 110, 121, 123, 125, 129, 129, 139, 141, 145, 157, 158, 160, 160, 164, 165, 178, 180, 189, 195, 197, 199, 202, 206, 218, 229, 238, 262, 273], "ζ = 1": [25, 38, 42, 45, 62, 62, 65, 66, 66, 83, 85, 95, 100, 100, 103, 110, 116, 127, 128, 137, 144, 145, 148, 150, 158, 159, 161, 165, 169, 169, 187, 193, 200, 204, 204, 204, 205, 217, 223, 226, 251, 270]}, "(0, 0, ζ)": {"ζ = 0": [0, 0, 0, 43, 48, 50, 50, 52, 58, 64, 73, 79, 80, 82, 104, 112, 117, 127, 128, 141, 147, 148, 152, 152, 153, 154, 154, 166, 169, 171, 178, 186, 188, 190, 198, 205, 205, 215, 244, 246, 268, 274], "ζ = 1/2*": [23, 30, 41, 47, 54, 57, 57, 58, 59, 66, 76, 82, 86, 97, 112, 114, 116, 127, 131, 140, 142, 144, 147, 153, 154, 156, 160, 169, 171, 174, 175, 191, 191, 196, 200, 204, 207, 215, 237, 240, 261, 271], "ζ = 1": [25, 38, 42, 45, 62, 62, 65, 66, 66, 83, 85, 95, 100, 100, 103, 110, 116, 127, 128, 137, 144, 145, 148, 150, 158, 159, 161, 165, 169, 169, 187, 193, 200, 204, 204, 204, 205, 217, 223, 226, 251, 270]}}, "density_of_states": {"bin_width_cm-1": 20, "percent_of_modes": [0, 5, 11, 10, 6, 9, 9, 14, 10, 8, 7, 5, 3, 3]}, "mean_frequency_cm-1": 138, "mean_frequency_by_element_cm-1": {"Ag": 84, "Sc": 189, "Sn": 119, "Se": 143}, "debye_temperature_of_the_mean_frequency_K": 264, "widest_gap_cm-1": 0, "zero_point_energy_meV_per_atom": 25.6, "vibrational_free_energy_meV_per_atom": {"50 K": 24, "100 K": 19, "200 K": -5, "298 K": -41, "600 K": -193, "1000 K": -455}, "vibrational_entropy_J_per_K_mol_atoms": {"50 K": 6.1, "100 K": 15.7, "200 K": 30.0, "298 K": 39.3, "600 K": 56.3, "1000 K": 69.0}, "isochoric_heat_capacity_J_per_K_mol_atoms": {"50 K": 9.7, "100 K": 17.8, "200 K": 22.7, "298 K": 23.9, "600 K": 24.7, "1000 K": 24.8}, "isochoric_specific_heat_at_298_K_J_per_g_K": 0.284, "mean_on_site_force_constant_N_per_m": {"Ag": 59, "Sc": 108, "Sn": 124, "Se": 109}, "rms_displacement_along_one_axis_at_298_K_Å": {"Ag": 0.145, "Sc": 0.124, "Sn": 0.114, "Se": 0.111}, "rms_displacement_along_one_axis_at_0_K_Å": {"Ag": 0.049, "Sc": 0.052, "Sn": 0.041, "Se": 0.044}, "rms_displacement_by_axis_at_298_K_Å": {"Ag": {"a": 0.166, "b": 0.126, "c": 0.14}, "Sc": {"a": 0.119, "b": 0.124, "c": 0.131}, "Sn": {"a": 0.124, "b": 0.103, "c": 0.115}, "Se": {"a": 0.113, "b": 0.106, "c": 0.113}}}, "ground_state": {"method": "r²SCAN+rVV10", "program": "dft", "energy_above_hull_meV_per_atom": 20, "magnetic_order": "none"}, "notes_on_the_results": {"notes": ["For the interpolation, each force constant is shared among its pair's periodic images, with weights that fall as the seventh power of their distance, and the shares are then adjusted to meet Born and Huang's conditions of rotational invariance and zero stress. That leaves the modes at the superlattice's own wavevectors as they were calculated.", "The zone's boundary is listed only where a wave doubles the cell. The softest mode there has 47% of its kinetic energy on Se, 30% on Ag, 12% on Sc and 11% on Sn, and moves the atoms mostly along a.", "The spectrum has no gap wider than 6 cm⁻¹.", "It's calculated as a metal, without LO–TO splitting, so if the real crystal has a gap, the top of each band of modes may be too low.", "The dispersion's lines are in the reciprocal axes of the conventional cell, and run from Γ up to the wave that doubles the primitive cell. A point with * is interpolated, which is least sure for the lowest branches, and can make a real mode imaginary, or an imaginary one real."]}, "run_times": {"this_property": ["r²SCAN+rVV10 single point (14 atoms, 128 k-points): 39 s on 4 vCPUs (Intel Xeon).", "r²SCAN+rVV10 single point, 86 runs: from 15 s (14 atoms, 128 k-points) to 6.3 min (28 atoms, 192 k-points) on 16 vCPUs, summing to 1.7 h.", "phonopy, phonon spectrum and thermal properties from given force constants (14 atoms): 2 s on 4 vCPUs (AMD EPYC).", "phonopy, phonon spectrum and thermal properties from given force constants (14 atoms): 3 s on 1 vCPU (Intel Xeon).", "phonopy, phonon density of states from given force constants (14 atoms): 1 s on 1 vCPU (Intel Xeon).", "phonopy, phonon dispersion from given force constants (14 atoms): 1 s on 1 vCPU (Intel Xeon).", "Together these used 28 vCPU-hours."]}}